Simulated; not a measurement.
{"formula": "Ag3InBr2F6", "space_group": "C2/m", "property": "band gap", "method": {"name": "HSE06, without phonons or spin–orbit coupling", "program": "dft", "known_error": "We have no test on such magnets, and in our tests on 44 magnetic insulators of 3d metals HSE06 missed the measured gap by 0.7 eV on average."}, "notes": ["Whether the gap is direct is judged in the zone of the magnetic cell, which is twice as large as the crystal's primitive cell and folds its bands.", "HSE06 with spin–orbit coupling isn't set up here for magnets.", "Spin–orbit coupling, which is left out, may change this gap.", "The remaining notes are on the crystal's structure and ground state.", "Without a U, r²SCAN can turn an insulating oxide or halide with moments into a metal.", "r²SCAN can give a metal moments that are too large, or that the real one lacks, and can choose the wrong order."], "structure": {"cell": {"a": 12.578, "b": 6.553, "c": 5.199, "beta": 94.4}, "sites": [["Ag", "2a", 0, 0, 0], ["Ag", "4f", 0.25, 0.25, 0.5], ["In", "2d", 0, 0.5, 0.5], ["Br", "4i", 0.1875, 0, 0.8362], ["F", "4i", 0.3489, 0, 0.3058], ["F", "8j", 0.0662, 0.268, 0.2835]], "relaxed_in": "r²SCAN", "starting_structure": "a calculated one from the Alexandria database"}, "values": {"band_gap_eV": 0.24, "gap_type": "indirect", "least_direct_gap_eV": 0.43, "band_gap_with_spin_orbit_eV": null, "sizes_of_the_largest_moments_within_atomic_spheres_μB": {"Ag": 0.36, "Br": 0.23}}, "ground_state": {"method": "r²SCAN", "program": "dft", "energy_above_hull_meV_per_atom": 56, "band_gap_eV": 0.0, "magnetic_order": "antiferromagnetic"}, "run_times": {"this_property": ["HSE06 single point with band energies, 3 runs (24 atoms, 48 k-points, spin-polarised): from 2.6 min (bands at 5 k-points) to 3.1 min (bands at 15 k-points) on 32 vCPUs (Intel Xeon), summing to 8.4 min.", "PBEsol+U single point (24 atoms, 9 k-points, spin-polarised): 14 s on 4 vCPUs (Intel Xeon).", "HSE06 single point (24 atoms, 48 k-points, spin-polarised): 2.1 min on 32 vCPUs (Intel Xeon).", "Together these used 5.7 vCPU-hours."]}}